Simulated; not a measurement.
{"formula": "Y12Co5Bi", "space_group": "Immm", "property": "altermagnetism and spin splitting", "method": {"name": "r²SCAN", "program": "dft", "known_error": "Its classing of a given order agreed with a second analysis for all 137 antiferromagnets in our tests, so it is as sure as the calculated order and structure."}, "notes": ["The values leave out spin–orbit coupling.", "The remaining notes are on the crystal's structure and ground state.", "r²SCAN can give a metal moments that are too large, or that the real one lacks, and can choose the wrong order."], "caution": "The crystal's structure or ground state is in some doubt; see the notes after the results.", "structure": {"cell": {"a": 9.475, "b": 9.584, "c": 9.963}, "sites": [["Y", "8l", 0, 0.1984, 0.2086], ["Y", "8m", 0.3068, 0, 0.3119], ["Y", "8n", 0.2877, 0.1815, 0], ["Co", "2a", 0, 0, 0], ["Co", "4g", 0, 0.3829, 0], ["Co", "4j", 0.5, 0, 0.1085], ["Bi", "2c", 0.5, 0.5, 0]], "relaxed_in": "r²SCAN", "starting_structure": "a calculated one from the Materials Project"}, "values": {"is_altermagnet": false, "largest_spin_moment_within_a_sphere_μB": 1.52}, "ground_state": {"method": "r²SCAN", "program": "dft", "energy_above_hull_meV_per_atom": 0, "magnetic_order": "antiferromagnetic", "kind_of_order_is_decided_in_this_method": false}, "notes_on_the_results": {"notes": ["In the calculated order, spins are parallel out to 4.06 Å, and opposed in all of the Co1–Co3 pairs at 4.86 Å and in none of the Co1–Co2 pairs at 5.91 Å. An element's sites are numbered as they come in the structure. The real crystal's pattern can be another.", "It isn't an altermagnet, since a translation takes one spin's atoms to the other's, which makes the two spins' bands the same at every k-point. None of the orders that were searched is one.", "The remaining notes are on the crystal's structure and ground state.", "The magnetic order is undecided, since the lowest states are too close to rank with confidence."]}}